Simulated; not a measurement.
{"formula": "MnSc2Se2S2", "space_group": "Cm", "property": "lattice thermal conductivity", "of": {"temperature_K": 300}, "method": {"name": "the phonons' Boltzmann equation with three-phonon, four-phonon and isotope scattering but none by spins, and wave-like tunnelling between branches, on forces from r²SCAN", "program": "The DFT code, phono3py 4.13 and FourPhonon 1.3, with our own scripts for the force constants", "known_error": "In our test of r²SCAN near 300 K on 44 crystals that are bonded in three dimensions, it lay typically 13% above single crystals' measured values and 50% above polycrystals', and one in ten was off by a factor of 2. None of those was a metal or a magnet, or held hydrogen."}, "notes": ["Se and S are ordered here on sites with like surroundings, over which a real sample may mix them at random. The conductivity is the ordered model's. Scattering by disorder is left out, so the disordered alloy's may be several times lower, above all where it mixes unlike masses.", "The conductivity is a mean over directions, for the perfect lattice as it is at 0 K, whether or not that survives to this temperature.", "The force constants were fitted to the forces in 100 randomly displaced supercells, with Born charges found by perturbation theory with PBEsol+U, on the crystal as relaxed in that, with a U of 3.9 eV on Mn.", "The forces are those of the antiferromagnetic state that was calculated, at 0 K. Heat that the spins carry is left out, and so is their scattering of phonons. That scattering would lower the lattice's part, above all where the spins are disordered. In our test at 300 K, MnF₂, MnO and MnTe, and NiO and Fe₂O₃ with a U, came out at 0.7 to 1.4 times their measured conductivities, but Cr₂O₃ at 3.4 times.", "The strongest bonds set the cubic forces' share, which says little of a loosely held atom.", "The carriers' medians are weighted by the heat that each mode carries, and that of the free path needn't be the product of the other two. These medians follow whichever modes still carry the heat, so more scattering can raise them.", "Branches are counted from the lowest at each wavevector.", "The phonons' mesh has 1,530 wavevectors, and a listed mode's share of the heat is that of all its equivalent wavevectors together. The modes nearest Γ also stand for the longer waves that the mesh misses, so their shares, and those of the lowest frequencies, depend on the mesh.", "Tunnelling between branches is in the conductivity, and is left out of the shares of the heat and of the medians.", "An element's sites are numbered in the order in which the structure lists them.", "The heat capacity and the diffusivity too are the vibrations' alone.", "Wavevectors q are in the reciprocal axes of the conventional cell.", "The remaining notes are on the crystal's structure and ground state.", "r²SCAN can choose the wrong magnetic order, or give one to a crystal that really has none."], "caution": "The crystal's structure or ground state is in some doubt; see the notes after the results.", "values": {"conductivity_W_per_m_K": 2.6, "conductivity_by_axis_W_per_m_K": {"a": 1.9, "b": 3.7, "c": 2.2}, "principal_conductivities_W_per_m_K": [1.9, 2.3, 3.7], "isotopically_pure_conductivity_W_per_m_K": 2.6, "conductivity_in_100_nm_grains_W_per_m_K": 2.0, "conductivity_by_axis_within_one_100_nm_grain_W_per_m_K": {"a": 1.4, "b": 3.0, "c": 1.6}, "frequency_below_which_heat_is_carried_in_100_nm_grains_cm-1": {"50%": 65, "90%": 204}, "percent_of_heat_by_the_lowest_three_branches_in_100_nm_grains": 72, "lattice_thermal_diffusivity_mm2_per_s": 1.5, "isochoric_heat_capacity_MJ_per_m3_K": 1.78, "heat_carriers": {"median_free_path_nm": 20, "median_speed_km_per_s": 2.7, "median_lifetime_ps": 6.6, "percent_of_heat_capacity_that_carries_half_the_heat": 1.0}, "frequency_below_which_heat_is_carried_cm-1": {"50%": 56, "90%": 166}, "percent_of_heat_by_frequency_cm-1": {"0 to 25": 13, "25 to 50": 31, "50 to 75": 25, "75 to 100": 11, "100 to 125": 5, "125 to 150": 4, "150 to 175": 2, "175 to 200": 2, "200 to 225": 2, "225 to 250": 2, "over 250": 4}, "percent_of_heat_by_branch": {"1": 20, "2": 32, "3": 26, "4": 3, "5": 2, "6": 2, "7 to 21": 14}, "modes_that_carry_the_most_heat": [{"branch": 2, "at": "q = (1/5, 1/17, 0)", "equivalent_wavevectors": 4, "frequency_cm-1": 24, "speed_km_per_s": 3.1, "lifetime_ps": 70, "percent_of_heat": 3.0}, {"branch": 3, "at": "q = (1/5, 0, 0)", "equivalent_wavevectors": 2, "frequency_cm-1": 28, "speed_km_per_s": 5.1, "lifetime_ps": 41, "percent_of_heat": 2.7}, {"branch": 3, "at": "q = (0, 1/17, 0)", "equivalent_wavevectors": 2, "frequency_cm-1": 29, "speed_km_per_s": 5.4, "lifetime_ps": 31, "percent_of_heat": 2.3}, {"branch": 3, "at": "q = (0, 0, 1/9)", "equivalent_wavevectors": 2, "frequency_cm-1": 33, "speed_km_per_s": 5.0, "lifetime_ps": 30, "percent_of_heat": 2.1}, {"branch": 3, "at": "q = (1/5, 0, −1/9)", "equivalent_wavevectors": 2, "frequency_cm-1": 32, "speed_km_per_s": 5.1, "lifetime_ps": 26, "percent_of_heat": 1.9}, {"branch": 2, "at": "q = (1/5, 1/17, −1/9)", "equivalent_wavevectors": 4, "frequency_cm-1": 26, "speed_km_per_s": 3.2, "lifetime_ps": 39, "percent_of_heat": 1.8}, {"branch": 3, "at": "q = (0, 1/17, 1/9)", "equivalent_wavevectors": 4, "frequency_cm-1": 44, "speed_km_per_s": 5.1, "lifetime_ps": 13, "percent_of_heat": 1.6}, {"branch": 3, "at": "q = (1/5, 1/17, −1/9)", "equivalent_wavevectors": 4, "frequency_cm-1": 41, "speed_km_per_s": 4.9, "lifetime_ps": 14, "percent_of_heat": 1.6}], "heat_capacity_weighted_anharmonic_linewidth_percent_of_frequency": 2.4, "cubic_forces_at_classical_thermal_displacements_percent_of_harmonic": 19, "four_phonon_percent_of_heat_carrying_phonons_scattering": 8, "tunnelling_percent_of_conductivity": 7}, "structure": {"cell": {"a": 13.877, "b": 3.757, "c": 6.545, "beta": 117.58}, "sites": [["Mn", "2a", 0, 0, 0], ["Sc", "2a", 0.262, 0, 0.3071], ["Sc", "2a", 0.7312, 0, 0.7543], ["Se", "2a", 0.1135, 0, 0.4644], ["Se", "2a", 0.369, 0, 0.053], ["S", "2a", 0.6335, 0, 0.0099], ["S", "2a", 0.867, 0, 0.5789]], "relaxed_in": "r²SCAN", "starting_structure": "a calculated one, made by putting other elements into a structure from the Materials Project or the Crystallography Open Database and relaxing it with the learned potential PET-OMat"}, "ground_state": {"method": "r²SCAN", "program": "dft", "energy_above_hull_meV_per_atom": 32, "magnetic_order": "antiferromagnetic"}, "notes_on_the_results": {"notes": ["The direction of the lowest principal value lies along a.", "The conductivity would be 9% higher without four-phonon scattering, and 1% lower in the relaxation-time approximation.", "Our own correction for the longest sound waves, which phono3py's mesh samples poorly, gives 11% of the conductivity.", "The grains' walls are taken to scatter every phonon. The conductivity in grains includes 0.19 W/(m K) of tunnelling, which was calculated again with the walls' scattering added to the modes' widths. The values by axis within one grain include tunnelling.", "Tunnelling isn't calculated again for the mean values without four-phonon scattering and with one isotope of each element, but is held at 0.19 W/(m K).", "By the fitted force constants, the lowest optical mode at Γ is 84 cm⁻¹, moving the atoms mostly along b, with 77% of its kinetic energy on Mn, 10% on Se (10% on Se1) and 10% on Sc; and the lowest mode of the waves that double the cell, at the zone-boundary point q = (1, 0, 0), is 51 cm⁻¹, moving the atoms mostly along b, with 48% of its kinetic energy on Se (28% on Se1 and 20% on Se2), 35% on Sc (18% on Sc1 and 17% on Sc2) and 16% on S (11% on S2). A mode can be low because its atoms are heavy, so these shares needn't show which atom is held most loosely.", "A separate calculation of its harmonic spectrum, by frozen waves, found no imaginary mode at its own wavevectors.", "The remaining notes are on the crystal's structure and ground state.", "Without a U, the gap in r²SCAN of a compound with moments on an open d shell can be several times too narrow."]}, "run_times": {"this_property": ["Drawing of randomly displaced supercells: 1 s on 4 vCPUs (AMD EPYC).", "r²SCAN single point, 104 runs (spin-polarised): from 16 s (56 atoms, 5 k-points) to 91 s (70 atoms, 16 k-points) on 16 vCPUs, summing to 64 min.", "PBEsol+U single point (14 atoms, 30 k-points, spin-polarised): 12 s on 4 vCPUs (AMD EPYC).", "PBEsol+U single point, 2 runs (14 atoms, spin-polarised): 13 s (120 k-points) and 16 s (192 k-points) on 16 vCPUs (AMD EPYC).", "PBEsol+U relaxation, 2 runs (14 atoms, spin-polarised): 10 s (72 k-points, 2 steps) and 14 s (30 k-points, 6 steps) on 16 vCPUs (AMD EPYC).", "PBEsol+U single point with band energies, 2 runs (14 atoms, 120 k-points, spin-polarised): 18 s (bands at 32 k-points) and 33 s (bands at 129 k-points) on 16 vCPUs.", "PBEsol+U DFPT permittivity and Born charges with their ground state (14 atoms, 84 k-points, 180-point k-mesh for the density and further k-points of its own for the field's response, spin-polarised): 3.0 min on 16 vCPUs (AMD EPYC).", "phono3py and FourPhonon, phonon Boltzmann transport with three-phonon scattering and randomly sampled four-phonon processes, after a fit of force constants to given forces (7 atoms, 1,530 three-phonon q-points): 6.6 min on 16 vCPUs (AMD EPYC).", "Together these used 20 vCPU-hours."]}}